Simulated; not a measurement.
{"formula": "C19H12F5NO2S", "space_group": "P-1", "property": "Bader charges", "method": {"name": "r²SCAN+rVV10, with Bader's analysis of the density", "program": "our DFT code", "known_error": "In our tests on over 100 crystals, our DFT code's and VASP's mean charges of an element differed by 0.01 e in the median, and by about 0.3 e at most, in perchlorates, where our DFT code's match a calculation with all the electrons."}, "notes": ["Sites are numbered by element in the order of the structure's list, and are given only where an element's atoms differ by 0.05 e or more.", "A Bader charge is not an oxidation state: in a salt it's usually smaller, and in an alloy it also counts how the atoms share the space.", "Our own script averages the atoms' charges, and gives any maximum of the density on a bond between two like atoms of a non-metal or metalloid to those atoms.", "The remaining notes are on the crystal's structure and ground state.", "In a crystal of molecules, the gap in r²SCAN+rVV10 was typically 35 to 45% narrower than by G₀W₀ in our tests."], "values": {"mean_charges_e": {"C": 0.17, "H": 0.1, "O": -1.39, "N": -1.47, "S": 3.18, "F": -0.67}, "charges_of_unlike_sites_e": {"C1": 0.65, "C2": 0.63, "C3": 0.65, "C4": 0.59, "C5": -0.02, "C6": 0.61, "C7": -0.02, "C8": 0.08, "C9": -0.03, "C10": -0.02, "C11": -0.22, "C12": -0.01, "C13": -0.02, "C14": 0.02, "C15": 0.0, "C16": 0.38, "C17": -0.01, "C18": -0.01, "C19": -0.01, "H1": 0.07, "H2": 0.05, "H3": 0.5, "H4": 0.06, "H5": 0.05, "H6": 0.03, "H7": 0.04, "H8": 0.1, "H9": 0.06, "H10": 0.07, "H11": 0.1, "H12": 0.04}, "mean_basin_volumes_Å3": {"C": 9.9, "H": 6.2, "O": 18.0, "N": 13.8, "S": 5.7, "F": 15.5}}, "structure": {"cell": {"a": 8.896, "b": 10.029, "c": 10.28, "alpha": 97.76, "beta": 112.47, "gamma": 101.2}, "sites": [["C", "2i", 0.0206, 0.3393, 0.3004], ["C", "2i", 0.0356, 0.7269, 0.8435], ["C", "2i", 0.0557, 0.1924, 0.1153], ["C", "2i", 0.1689, 0.3243, 0.4018], ["C", "2i", 0.1889, 0.2505, 0.7972], ["C", "2i", 0.2029, 0.1783, 0.2193], ["C", "2i", 0.223, 0.3669, 0.9038], ["C", "2i", 0.2643, 0.2443, 0.3648], ["C", "2i", 0.2666, 0.7829, 0.3239], ["C", "2i", 0.2684, 0.7007, 0.4227], ["C", "2i", 0.2922, 0.1602, 0.8268], ["C", "2i", 0.3595, 0.395, 0.0392], ["C", "2i", 0.3912, 0.5169, 0.1565], ["C", "2i", 0.4257, 0.2322, 0.4734], ["C", "2i", 0.4311, 0.1875, 0.9589], ["C", "2i", 0.4289, 0.1463, 0.5712], ["C", "2i", 0.416, 0.8593, 0.3268], ["C", "2i", 0.4225, 0.6937, 0.5232], ["C", "2i", 0.4642, 0.3053, 0.0637], ["H", "2i", 0.0829, 0.2286, 0.6925], ["H", "2i", 0.1425, 0.4373, 0.8825], ["H", "2i", 0.1655, 0.069, 0.4816], ["H", "2i", 0.1482, 0.7901, 0.244], ["H", "2i", 0.1519, 0.6439, 0.4235], ["H", "2i", 0.3495, 0.4827, 0.2369], ["H", "2i", 0.3236, 0.5921, 0.1143], ["H", "2i", 0.4127, 0.9263, 0.2524], ["H", "2i", 0.4268, 0.6295, 0.6006], ["H", "2i", 0.4278, 0.674, 0.833], ["H", "2i", 0.5106, 0.1168, 0.9803], ["H", "2i", 0.4745, 0.4295, 0.7862], ["O", "2i", 0.0642, 0.9459, 0.6313], ["O", "2i", 0.356, 0.9269, 0.7544], ["N", "2i", 0.2757, 0.0645, 0.5606], ["S", "2i", 0.2438, 0.0096, 0.6938], ["F", "2i", -0.0013, 0.8698, 0.0234], ["F", "2i", 0.0704, 0.5867, 0.6598], ["F", "2i", 0.1785, 0.7145, 0.9424], ["F", "2i", 0.2176, 0.3871, 0.5402], ["F", "2i", 0.2868, 0.0989, 0.1766]], "relaxed_in": "r²SCAN+rVV10", "starting_structure": "a measured one from the Crystallography Open Database"}, "ground_state": {"method": "r²SCAN+rVV10", "program": "our DFT code", "energy_above_hull_meV_per_atom": 338, "magnetic_order": "none"}, "notes_on_the_results": {"notes": ["The basins leave out 2% of the cell, where the density is under 0.001 electrons per bohr³.", "The remaining notes are on the crystal's structure and ground state.", "Its volume ends 5% smaller than in the measured structure from which it began. The calculation leaves out thermal and zero-point expansion."]}, "run_times": {"this_property": ["Our DFT code, r²SCAN+rVV10 single point with Bader charges (80 atoms, 60 k-points): 79 s on 16 vCPUs (Intel Xeon)."]}}